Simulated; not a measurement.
{"material": "amorphous SiO₂/largely crystalline HfO₂ with an oxide layer of 50% Tb and 50% W", "family": "dipole layers between amorphous silica and largely crystalline hafnia", "design": {"dopant": "W", "codopant": "Tb", "share": 50}, "added_cations_1e14_per_cm2": {"Tb": 3.63, "W": 3.63}, "method": "Learned potentials made this structure. NEP89 quenched the two films, and PET-MAD relaxed them, and then, with every mass set to 25 u, melted the middle of the stack at 5000 K, held it at 3200 K for 4.5 ps, cooled it to 1400 K in 9 ps and then to 100 K, and relaxed it. r²SCAN in our DFT code at 500 eV (PAW, Γ point, dipole correction) then relaxed it for up to 12 steps, towards 0.12 eV/Å. Atoms tagged 0 stayed where the potentials put them, and those tagged 2 moved as one body. The undoped stacks' and crystalline oxides' values were calculated beforehand in our DFT code, with the same PAW files. A threshold shift is the vacuum step of a blank, which is the same stack with a layer of HfO₂, less this stack's. The learned potential is poor for open 4f shells, so it melted Y in place of Tb, and only the DFT relaxation tells the two apart. There Tb is trivalent, with its 4f electrons held in the core, so their levels are left out of the gap.", "check_against_measurements": "This method missed its check: for six elements, differences between mean shifts were 0.32 V off, where 0.25 was allowed and predicting no change gives 0.44. That supports a large change's direction, and not its size. The other quantities are unchecked. No measured shift was compared for Tb. No measured shift was compared for W.", "limits": "There is no silicon channel, gate metal or fixed charge, and the layer was put at the interface by hand. The potentials have no explicit long-range electrostatics. PET-MAD's energies favour large dipoles more than r²SCAN's do, so it probably exaggerates differences between layers. The slab's free faces can set its gap. The melt's height is fixed by an assumed volume for each oxide, which the added thickness mostly repeats.", "note": "This is one small glass. Its step scatters from glass to glass by 0.6 to 1.2 V, depending on the layer, so only the mean of many is a prediction. A state's shares are as our DFT code divides it among the atoms, and another division would give other shares.", "caution": "Some of these results are doubtful; see the notes after them.", "zero_of_the_shifts": "The blank only adds HfO₂ to HfO₂, which should shift nothing, yet its vacuum step lies 0.26 ± 0.05 V from that of the stack with no layer, for an unknown cause. So the zero of these shifts is unsure by about that much, and those from the blank were mostly more negative than the measured ones. This layer's mean shift is negative from the blank and positive from the stack with no layer, so the calculation doesn't show which way it moves a threshold.", "threshold_shift_of_all_cells_V": {"mean": -0.208, "standard_error": 0.063, "cells": 125, "mean_from_the_stack_with_no_layer": 0.048}, "r2SCAN": {"vacuum_step_hafnia_less_silica_eV": -2.085, "slab_gap_eV": 3.932, "highest_filled_state_shares": {"Si": 0.02, "O": 0.95, "Hf": 0.02, "W": 0.0, "Tb": 0.01}, "lowest_empty_state_shares": {"Si": 0.0, "O": 0.39, "Hf": 0.61, "W": 0.0, "Tb": 0.0}, "threshold_shift_V": 0.232, "largest_force_left_eV_per_angstrom": 0.084, "dopants": {"Tb": {"effective_coordination_number": 5.58, "oxygen_bond_angstrom": 2.269, "share_of_its_oxygens_on_Si": 0.29, "share_of_its_oxygens_on_Hf": 0.25}, "W": {"effective_coordination_number": 3.96, "oxygen_bond_angstrom": 1.78, "share_of_its_oxygens_on_Si": 0.12, "share_of_its_oxygens_on_Hf": 0.19}}, "Si_O_Si_bridges": 42, "oxygens_on_one_Si": 12, "O_O_bonds": 0}, "structure_from_the_learned_potentials": {"cell_angstrom": [10.5, 10.5, 30.0], "elements": "Si Si Si O O O O O Si O O O O O O O O O Si O Si O O O Si O O O O O Si O Si O O Si Si O Si Si Si O O O Si O O O Si O O Si O Si Si O O O O O O O O Si O O O Si Si O Si Si Hf O O Hf Hf O Hf O O O O O O Hf O Hf O Hf Hf O O Hf Hf O O O O Hf O O Hf O O O O Hf Hf Hf O Hf O O O O O Hf O O O O O Hf O Hf Hf O Hf O O O Hf O Hf O O O O O Hf O O O O O O O O O O W Tb O O O W W O Tb Tb Tb O O O O O O O W", "tags": "10100011001001011011010010101011010110001111011001101101000110010101100012212221222112122222121212221112112111221111212111212122111122222121112111111111111111111111111111", "positions_angstrom": [[7.364, 5.188, 12.007], [5.356, 6.507, 5.875], [5.634, 1.369, 9.169], [4.18, 5.397, 5.714], [1.628, 4.806, 5.642], [1.114, 8.47, 7.809], [4.695, 1.694, 10.475], [6.848, 9.193, 17.211], [8.049, 5.33, 6.087], [6.78, 2.412, 8.54], [8.115, 3.883, 11.58], [6.089, 2.103, 6.023], [2.906, 4.525, 7.938], [3.894, 1.576, 13.059], [0.042, 10.028, 6.01], [7.928, 0.423, 15.133], [4.392, 6.853, 14.955], [6.75, 5.894, 5.282], [2.927, 5.6, 9.164], [8.189, 9.678, 11.916], [1.043, 8.726, 6.217], [5.314, 7.824, 9.903], [2.514, 9.02, 5.658], [9.442, 9.755, 8.343], [0.392, 1.916, 9.463], [4.476, 9.098, 7.561], [3.161, 10.07, 11.438], [7.927, 3.803, 6.595], [0.843, 10.205, 12.646], [8.487, 1.21, 6.792], [0.443, 4.627, 10.377], [1.377, 1.065, 10.385], [0.017, 8.71, 8.967], [0.344, 4.234, 11.938], [3.513, 2.834, 6.001], [10.499, 3.415, 13.324], [8.568, 2.368, 11.465], [0.571, 7.324, 5.556], [4.574, 1.642, 6.374], [4.758, 7.742, 8.395], [4.259, 0.776, 11.751], [9.392, 1.967, 10.133], [6.491, 0.041, 9.678], [5.53, 10.206, 12.09], [0.358, 5.767, 5.995], [0.979, 3.393, 9.493], [0.855, 9.06, 10.291], [5.62, 6.753, 7.458], [9.351, 6.058, 8.521], [1.572, 5.744, 10.053], [9.465, 5.02, 9.764], [4.083, 9.208, 5.98], [4.149, 5.342, 10.21], [5.13, 6.48, 10.837], [9.804, 0.37, 7.214], [9.583, 7.451, 9.276], [4.896, 7.964, 5.256], [0.142, 5.61, 7.616], [4.504, 1.344, 7.979], [7.218, 1.545, 11.603], [6.602, 5.811, 10.759], [0.369, 1.413, 7.919], [4.37, 0.25, 5.556], [1.894, 4.67, 17.767], [9.456, 5.36, 5.26], [4.702, 6.891, 12.334], [3.315, 7.041, 8.561], [1.525, 10.196, 11.233], [6.968, 10.458, 11.278], [8.207, 6.273, 7.407], [3.06, 4.377, 6.315], [7.349, 2.369, 7.004], [8.232, 5.126, 20.611], [9.896, 5.237, 24.688], [6.4, 8.044, 24.743], [8.057, 10.331, 20.591], [1.15, 9.195, 24.312], [9.898, 10.487, 24.689], [8.147, 3.945, 24.317], [1.242, 4.746, 16.326], [1.148, 7.726, 22.922], [1.147, 5.201, 22.73], [2.897, 5.238, 24.684], [3.207, 4.666, 13.38], [2.727, 0.996, 16.293], [2.898, 1.362, 23.214], [5.153, 10.296, 15.188], [8.15, 9.194, 24.317], [6.395, 2.795, 24.744], [6.397, 1.358, 23.219], [1.148, 3.946, 24.312], [8.146, 2.474, 22.93], [5.095, 3.58, 19.69], [2.899, 6.612, 23.214], [6.36, 2.163, 19.109], [4.657, 10.451, 22.731], [10.009, 6.397, 20.876], [2.899, 8.048, 24.739], [4.654, 5.202, 22.732], [4.649, 3.945, 24.314], [2.909, 1.154, 21.094], [2.943, 9.149, 20.844], [9.761, 2.519, 19.184], [8.149, 7.724, 22.928], [6.284, 1.66, 17.115], [7.789, 3.488, 19.645], [8.147, 5.198, 22.734], [2.926, 7.85, 19.251], [9.718, 4.937, 16.264], [2.975, 2.455, 19.337], [4.651, 7.726, 22.926], [9.896, 1.359, 23.217], [9.893, 0.809, 21.058], [1.175, 1.284, 19.141], [2.798, 6.438, 21.074], [8.593, 8.848, 19.384], [8.148, 10.449, 22.734], [4.641, 10.233, 20.553], [6.398, 5.236, 24.691], [9.976, 3.819, 20.777], [6.397, 6.067, 21.065], [6.379, 9.135, 20.729], [1.147, 10.451, 22.73], [9.873, 7.419, 18.961], [9.901, 8.047, 24.74], [1.253, 10.393, 20.614], [4.652, 9.195, 24.315], [1.146, 2.474, 22.923], [1.179, 5.015, 20.627], [4.505, 1.147, 19.069], [4.517, 6.48, 19.068], [10.035, 6.695, 17.178], [6.4, 6.609, 23.218], [4.649, 2.476, 22.924], [9.898, 6.61, 23.216], [6.399, 10.485, 24.693], [2.9, 10.488, 24.682], [6.4, 1.174, 20.972], [2.896, 2.798, 24.738], [6.7, 8.197, 14.141], [4.531, 5.224, 20.597], [2.627, 9.156, 14.61], [9.899, 2.797, 24.741], [9.371, 3.427, 17.467], [9.499, 2.134, 12.8], [4.815, 4.094, 15.328], [1.157, 2.634, 14.054], [4.538, 9.004, 18.927], [8.404, 6.326, 12.572], [9.706, 4.393, 14.331], [8.126, 6.266, 19.016], [6.562, 0.124, 16.197], [6.407, 7.782, 18.986], [0.266, 10.199, 15.749], [9.491, 8.192, 14.418], [1.748, 6.041, 18.733], [8.111, 7.162, 14.187], [1.966, 9.893, 16.073], [6.347, 4.959, 13.254], [4.534, 8.718, 13.628], [3.116, 2.642, 14.734], [9.551, 10.359, 13.648], [8.222, 1.087, 19.018], [0.859, 8.659, 19.625], [2.834, 3.875, 20.781], [3.234, 3.787, 17.768], [2.28, 8.741, 17.432], [1.05, 3.752, 18.886], [7.966, 6.052, 15.565], [4.667, 5.329, 14.078]]}, "structure_after_r2SCAN": {"cell_angstrom": [10.5, 10.5, 30.0], "elements": "Si Si Si O O O O O Si O O O O O O O O O Si O Si O O O Si O O O O O Si O Si O O Si Si O Si Si Si O O O Si O O O Si O O Si O Si Si O O O O O O O O Si O O O Si Si O Si Si Hf O O Hf Hf O Hf O O O O O O Hf O Hf O Hf Hf O O Hf Hf O O O O Hf O O Hf O O O O Hf Hf Hf O Hf O O O O O Hf O O O O O Hf O Hf Hf O Hf O O O Hf O Hf O O O O O Hf O O O O O O O O O O W Tb O O O W W O Tb Tb Tb O O O O O O O W", "tags": "10100011001001011011010010101011010110001111011001101101000110010101100012212221222112122222121212221112112111221111212111212122111122222121112111111111111111111111111111", "positions_angstrom": [[7.443, 5.132, 11.894], [5.356, 6.507, 5.875], [5.654, 1.345, 9.146], [4.18, 5.397, 5.714], [1.628, 4.806, 5.642], [1.114, 8.47, 7.809], [4.769, 1.66, 10.487], [6.898, 9.151, 17.153], [8.049, 5.33, 6.087], [6.78, 2.412, 8.54], [8.059, 3.755, 11.471], [6.089, 2.103, 6.023], [2.906, 4.525, 7.938], [4.007, 1.454, 13.076], [0.042, 10.028, 6.01], [7.91, 0.326, 15.007], [4.373, 6.804, 14.867], [6.75, 5.894, 5.282], [2.937, 5.596, 9.155], [8.221, 9.462, 11.762], [1.043, 8.726, 6.217], [5.33, 7.806, 9.897], [2.514, 9.02, 5.658], [9.442, 9.755, 8.343], [0.448, 1.899, 9.454], [4.476, 9.098, 7.561], [3.21, 10.018, 11.414], [7.927, 3.803, 6.595], [0.884, 10.281, 12.595], [8.487, 1.21, 6.792], [0.453, 4.627, 10.358], [1.503, 1.066, 10.317], [0.017, 8.71, 8.967], [0.353, 4.212, 11.908], [3.513, 2.834, 6.001], [10.563, 3.381, 13.293], [8.621, 2.276, 11.46], [0.571, 7.324, 5.556], [4.574, 1.642, 6.374], [4.758, 7.742, 8.395], [4.336, 0.702, 11.73], [9.463, 1.865, 10.148], [6.527, 0.012, 9.606], [5.586, 10.098, 12.005], [0.358, 5.767, 5.995], [0.976, 3.395, 9.47], [0.871, 9.071, 10.278], [5.62, 6.753, 7.458], [9.351, 6.058, 8.521], [1.592, 5.739, 10.06], [9.467, 5.017, 9.763], [4.083, 9.208, 5.98], [4.186, 5.302, 10.157], [5.18, 6.425, 10.776], [9.804, 0.37, 7.214], [9.593, 7.446, 9.28], [4.896, 7.964, 5.256], [0.142, 5.61, 7.616], [4.504, 1.344, 7.979], [7.34, 1.362, 11.657], [6.652, 5.767, 10.669], [0.369, 1.413, 7.919], [4.37, 0.25, 5.556], [1.882, 4.617, 17.642], [9.456, 5.36, 5.26], [4.744, 6.789, 12.281], [3.315, 7.041, 8.561], [1.582, 10.206, 11.191], [7.022, 10.324, 11.188], [8.207, 6.273, 7.407], [3.06, 4.377, 6.315], [7.349, 2.369, 7.004], [8.262, 5.072, 20.488], [9.913, 5.188, 24.556], [6.416, 7.994, 24.612], [8.072, 10.296, 20.459], [1.166, 9.146, 24.181], [9.915, 10.438, 24.558], [8.164, 3.895, 24.186], [1.212, 4.733, 16.219], [1.165, 7.676, 22.79], [1.163, 5.151, 22.598], [2.913, 5.188, 24.552], [3.328, 4.563, 13.28], [2.732, 0.909, 16.188], [2.915, 1.312, 23.082], [5.149, 10.149, 15.141], [8.167, 9.145, 24.185], [6.412, 2.745, 24.613], [6.414, 1.309, 23.087], [1.164, 3.896, 24.18], [8.162, 2.424, 22.799], [5.11, 3.555, 19.512], [2.915, 6.562, 23.082], [6.371, 2.123, 18.976], [4.673, 10.401, 22.6], [10.03, 6.347, 20.768], [2.916, 7.998, 24.608], [4.67, 5.152, 22.6], [4.665, 3.895, 24.183], [2.922, 1.116, 20.961], [2.96, 9.111, 20.724], [9.759, 2.473, 19.073], [8.165, 7.675, 22.796], [6.287, 1.603, 16.985], [7.805, 3.4, 19.592], [8.164, 5.148, 22.602], [2.938, 7.811, 19.128], [9.696, 4.934, 16.182], [2.987, 2.401, 19.189], [4.667, 7.676, 22.794], [9.912, 1.309, 23.085], [9.907, 0.78, 20.928], [1.202, 1.226, 19.004], [2.815, 6.392, 20.951], [8.608, 8.777, 19.317], [8.164, 10.399, 22.603], [4.656, 10.189, 20.419], [6.414, 5.186, 24.559], [10.002, 3.774, 20.661], [6.419, 6.032, 20.921], [6.391, 9.102, 20.614], [1.163, 10.401, 22.598], [9.901, 7.378, 18.849], [9.918, 7.997, 24.608], [1.268, 10.352, 20.484], [4.668, 9.146, 24.183], [1.162, 2.424, 22.791], [1.201, 4.964, 20.502], [4.52, 1.101, 18.938], [4.513, 6.423, 18.943], [10.054, 6.711, 17.054], [6.416, 6.559, 23.086], [4.665, 2.426, 22.793], [9.914, 6.56, 23.084], [6.415, 10.436, 24.561], [2.916, 10.438, 24.551], [6.407, 1.134, 20.838], [2.913, 2.748, 24.606], [6.727, 8.088, 13.964], [4.55, 5.175, 20.458], [2.591, 9.062, 14.501], [9.915, 2.747, 24.61], [9.35, 3.433, 17.402], [9.555, 2.11, 12.797], [4.946, 4.073, 15.246], [1.265, 2.654, 13.996], [4.553, 8.953, 18.81], [8.545, 6.221, 12.421], [9.727, 4.343, 14.279], [8.178, 6.177, 18.88], [6.57, 0.045, 16.106], [6.437, 7.714, 18.893], [0.242, 10.146, 15.623], [9.52, 8.098, 14.271], [1.748, 5.986, 18.624], [8.145, 7.062, 14.024], [1.941, 9.826, 15.95], [6.47, 5.001, 13.198], [4.521, 8.654, 13.524], [3.224, 2.603, 14.714], [9.519, 10.251, 13.515], [8.229, 1.023, 18.873], [0.871, 8.617, 19.532], [2.857, 3.829, 20.636], [3.212, 3.711, 17.592], [2.258, 8.702, 17.335], [1.062, 3.697, 18.771], [7.981, 6.021, 15.456], [4.745, 5.299, 13.988]]}, "notes_on_the_results": {"known_limit": "Where our DFT code holds a lanthanide's 4f shell in the core, it uses pslibrary's PAW files with an added f projector. That projector was set by agreement with VASP, so a repeat in VASP isn't wholly independent. "}, "run_times": ["melt and quench of 2 cells with the learned potential PET-MAD, 64 runs (170 atoms): 2,822 to 5,839 s each on 4 vCPUs (AMD EPYC, Intel Xeon).", "r²SCAN relaxation in our DFT code, 128 runs (170 atoms): 163 to 1,241 s each on 16 vCPUs (AMD EPYC, Intel Xeon).", "HSE06 single point in our DFT code, 3 runs (170 atoms): 606 to 1,069 s each on 16 vCPUs (AMD EPYC, Intel Xeon)."]}